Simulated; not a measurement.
{"formula": "Li2IrO3", "space_group": "P-1", "property": "relaxed structure and ground state", "method": {"name": "rVV10", "program": "VASP 6.6.1", "in_general": "The crystal is relaxed with density functional theory in VASP, a plane-wave PAW code, using rVV10, a nonlocal van der Waals functional, with spin. DFT starts from a learned potential's guess (PET-MAD or PET-OMat) where that lies near the starting structure, and from the starting structure too where the guess goes far. A few collinear magnetic orders are tried wherever a moment survives, and the relaxation keeps the starting symmetry unless such an order lowers it. All this is at 0 K, for perfectly ordered crystals, without zero-point energy, spin–orbit coupling or a Hubbard U. VASP gives the energies, forces and stresses, and our own optimiser moves the atoms and the cell, with the stress corrected for the finite cutoff."}, "values": {"volume_Å3_per_atom": 9.29, "density_g_per_cm3": 7.57, "formation_energy_eV_per_atom": -1.58, "band_gap_eV": 0.31, "least_direct_gap_eV": 0.32, "magnetic_order": "none"}, "structure": {"cell": {"a": 5.037, "b": 5.048, "c": 5.101, "alpha": 81.02, "beta": 71.99, "gamma": 64.67}, "sites": [["Li", "1a", 0, 0, 0], ["Li", "1f", 0.5, 0, 0.5], ["Li", "2i", 0.1493, 0.6864, 0.5024], ["Ir", "2i", 0.3456, 0.3452, 0.9977], ["O", "2i", 0.0701, 0.3494, 0.777], ["O", "2i", 0.2704, 0.0024, 0.2234], ["O", "2i", 0.4037, 0.6846, 0.7395]], "relaxed_in": "rVV10", "starting_structure": "a calculated one from the Open Quantum Materials Database", "before_relaxation": {"space_group": "C2/m", "cell": {"a": 5.083, "b": 8.891, "c": 5.096, "beta": 109.39}, "sites": [["Li", "2a", 0, 0, 0], ["Li", "2d", 0, 0.5, 0.5], ["Li", "4g", 0, 0.3411, 0], ["Ir", "4h", 0, 0.1682, 0.5], ["O", "4i", 0.2366, 0, 0.7368], ["O", "8j", 0.2483, 0.1704, 0.2579]]}}, "notes_on_the_results": {"notes": ["Relaxed Li₂IrO₃: space group P-1, 12 atoms in the primitive cell, 9.29 Å³ per atom, 7.57 g/cm³", "The crystal began in space group C2/m with 12 atoms in the primitive cell, and lost some of that symmetry.", "Neighbours: Li1 has 6 O (2 at 2.03, 2 at 2.05 and 2 at 2.16 Å) [LiO₆ octahedron]. Li2 has 6 O (2 at 1.99, 2 at 2.08 and 2 at 2.33 Å) [LiO₆ octahedron, uneven bonds, angles 86 to 94°]. Li3 has 6 O at 2.01 to 2.34 Å [LiO₆ octahedron, uneven bonds, angles 85 to 97°]. Ir has 6 O at 2.03 to 2.11 Å and 1 Ir at 2.64 Å [IrO₆ octahedron, angles 81 to 100°]. O1 has 2 Ir at 2.03 and 2.09 Å and 4 Li (1 at 2.05, 2 at 2.12 and 1 at 2.33 Å). O2 and O3 have 4 Li at 1.99 to 2.34 Å and 2 Ir at 2.03 to 2.11 Å. The shortest Li–Li distance is 2.83 Å and Li–Ir 2.94 Å.", "Formation energy: −1.580 eV per atom, from bcc Li (space group Im-3m), fcc Ir (space group Fm-3m) and O₂ molecules.", "Magnetism: no moments. This structure was reached by a start whose moments died as it relaxed, and no other start with spin was tried on it.", "This is the lowest state found from 14 collinear starts. On the structure relaxed from parallel spins, rougher runs with fewer k-points give the states these energies in meV per Ir, by the share of Ir–Ir pairs that are opposed: none at 2.94 Å, none at 3.07 Å and all at 5.15 Å (0.5 μB on Ir), −0.7; parallel (0.5 μB on Ir), 0; none at 2.94 Å, all at 3.07 Å and none at 5.15 Å (0.5 μB on Ir), +9.2; none at 2.94 Å, all at 3.07 Å and all at 5.15 Å (0.5 μB on Ir), +12.3. With each relaxed and with the full k-points, this state lies 108 meV per Ir below parallel spins. Parallel spins relaxed to another structure, so that difference includes the change of structure. The list leaves out further states, from +19.9 up.", "Band gap (rVV10): 0.31 eV, indirect, from a point near k = (−0.22, 0.21, 0.31) to the zone-boundary point k = (0, 0.5, 0.5). The least direct gap is 0.32 eV, at the zone-boundary point k = (0, 0.5, 0.5). Here k is in the reciprocal axes of the conventional cell."]}, "run_times": {"this_calculation": ["VASP, rVV10 single point, 15 runs (12 atoms): from 38 s (5×5×5 k-mesh, light settings) to 4.5 min (8×8×8 k-mesh, spin-polarised) on 16 vCPUs, summing to 27 min.", "VASP, rVV10 single point, 14 runs: from 77 s (24 atoms, 75 k-points, spin-polarised, light settings) to 18 min (24 atoms, 224 k-points, spin-polarised) on 32 vCPUs, summing to 57 min.", "The learned potential PET-OMat, finite-difference Hessian to precondition DFT's relaxation, 6 runs: from 6 s to 12 s (both of those: 12 atoms) on 4 vCPUs, summing to 64 s.", "VASP, rVV10 relaxation, 5 runs (12 atoms): from 5.2 min (192 k-points, 3 steps) to 7.6 min (8×8×8 k-mesh, 3 steps) on 16 vCPUs, summing to 33 min.", "VASP, rVV10 relaxation, 4 runs (24 atoms, 108 k-points, spin-polarised): from 29 min (11 steps) to 39 min (10 steps) on 32 vCPUs (AMD EPYC), summing to 2.3 h.", "VASP, rVV10 single point with band energies (12 atoms, 180 k-points, bands at 643 k-points): 5.5 min on 16 vCPUs (AMD EPYC).", "Together these used 121 vCPU-hours."]}}